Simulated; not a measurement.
{"formula": "ScHf", "space_group": "P-6m2", "property": "relaxed structure and formation energy", "method": {"name": "r²SCAN", "program": "dft", "known_error": "On alloys and other crystals with few anions or none in our tests, it missed measured formation enthalpies by 0.05 eV per atom and volumes by 1.5% on average. Its competing phases and elements may have used any of our builds. Put on one zero, their energies agreed within 0.13 meV per atom in nine of ten, but about one magnetic run in fifty ended in another state."}, "notes": ["A learned potential took the relaxation's first steps, and DFT finished it. No distortion of lower symmetry was looked for, except any that an order of spins or orbitals brings, so the crystal may be unstable against one.", "The values with spin–orbit coupling rest on a further run, with no atom moved and the spins started along c. All the others leave it out.", "The hull is built from a list of measured and predicted phases of these elements, in the same method. Most of those were relaxed by a learned potential and then loosely by DFT, which in a few left the potential's cell as it was.", "In our tests the cohesive energies of 22 transition metals missed by 0.4 eV per atom on average, and a compound carries its elements' errors in proportion.", "The states at the Fermi level are averaged over about 0.1 eV.", "The formation energy is relative to hcp Sc (ferromagnetic in r²SCAN, unlike the real metal; the moments lower that metal by about 40 meV per Sc atom) and hcp Hf.", "Our list of phases has no other structure of this formula, so none was compared.", "The relaxed crystal is itself among the listed phases, one from the Materials Project."], "caution": "Some of these results are doubtful; see the notes after them.", "structure": {"cell": {"a": 3.24, "c": 5.101}, "sites": [["Sc", "1a", 0, 0, 0], ["Hf", "1d", "1/3", "2/3", 0.5]], "relaxed_in": "r²SCAN", "before_relaxation": {"source": "a calculated one from the Materials Project", "space_group": "P-6m2", "cell": {"a": 3.24, "c": 5.104}, "sites": [["Sc", "1a", 0, 0, 0], ["Hf", "1d", "1/3", "2/3", 0.5]]}}, "values": {"formation_energy_eV_per_atom": 0.035, "energy_above_hull_meV_per_atom": 39, "cohesive_energy_eV_per_atom": 5.16, "band_gap_eV": 0.0, "states_at_fermi_level_per_eV_per_atom": 1.12, "unenhanced_sommerfeld_coefficient_mJ_per_K2_per_mol_of_atoms": 2.64, "density_g_per_cm3": 8.0, "volume_Å3_per_atom": 23.19, "magnetic_order": "ferromagnetic", "kind_of_order_is_decided_in_this_method": false, "net_moment_μB_per_formula_unit": 0.22, "formation_energy_with_spin_orbit_eV_per_atom": 0.029, "band_gap_with_spin_orbit_eV": 0.0, "states_at_fermi_level_with_spin_orbit_per_eV_per_atom": 1.18, "dimensions_of_bonding": 3, "is_polar": false, "nearest_neighbours_Å": {"Sc–Hf": 3.16}, "neighbours": {"Sc": "6 Hf at 3.16 Å and 6 Sc at 3.24 Å [anticuboctahedron]", "Hf": "6 Sc at 3.16 Å and 6 Hf at 3.24 Å [anticuboctahedron]"}, "lowest_mixture_of_other_formulas": [{"formula": "ScHf5", "space_group": "P-62m", "share_of_atoms": 0.6, "formation_energy_eV_per_atom": -0.006, "structure_is_from": "the Materials Project"}, {"formula": "Sc", "share_of_atoms": 0.4}], "energy_above_that_mixture_meV_per_atom": 39}, "notes_on_the_results": {"notes": ["The magnetic order is undecided, since the lowest states are too close to rank with confidence. DFT often gives a metal weak moments that the real one lacks, so this one's may not be real."]}, "run_times": {"relaxation_and_ground_state": ["r²SCAN single point, 9 runs: from 4 s (2 atoms, 245 k-points, spin-polarised) to 23 s (4 atoms, 784 k-points, spin-polarised, light settings) on 4 vCPUs, summing to 1.9 min.", "r²SCAN relaxation, 2 runs (2 atoms): 26 s (5,200 k-points, 4 steps) and 31 s (2,560 k-points, spin-polarised, 5 steps) on 4 vCPUs (Intel Xeon).", "r²SCAN relaxation (2 atoms, 5,200 k-points, spin-polarised, 4 steps): 17 s on 16 vCPUs (Intel Xeon).", "r²SCAN single point with band energies (2 atoms, 5,200 k-points, bands at 326 k-points, spin-polarised): 44 s on 4 vCPUs (Intel Xeon 6975P-C).", "r²SCAN single point with density of states (2 atoms, 3,300 k-points, spin-polarised): 48 s on 4 vCPUs (Intel Xeon Platinum 8259CL).", "r²SCAN+SOC single point with density of states (2 atoms, 3,300 k-points): 3.6 min on 4 vCPUs (Intel Xeon 6975P-C).", "Together these used 36 vCPU-minutes."]}}